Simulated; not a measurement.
{"formula": "Ti8MoAl2", "space_group": "C2/m", "property": "electric field gradients and quadrupole couplings", "method": {"name": "r²SCAN", "program": "dft", "known_error": "In our tests on 74 crystals, none a known magnet or with a U, 83 quadrupole couplings lay typically 10% from the measured ones, but small ones can be far off, and in four salts with nearly degenerate d orbitals Fe's Mössbauer splittings were mostly 1.6 to 3 times too large."}, "notes": ["The gradients are for atoms at rest. Vzz is the tensor's principal value of largest size. A coupling is the size of eQVzz/h, for the isotope's tabulated quadrupole moment Q (Stone, IAEA, INDC(NDS)-0833, 2021). A site's number counts its element's sites in the structure's order.", "The gradients are those of the magnetic state, whose order, uneven filling of the orbitals or slight distortion can give a site a gradient or an asymmetry that the structure's symmetry forbids. Where it makes a site's atoms differ, the largest is given. An NQR line leaves out the hyperfine field of that order, which would split it.", "The remaining notes are on the crystal's structure and ground state.", "r²SCAN can give a metal moments that are too large, or that the real one lacks, and can choose the wrong order."], "caution": "Some of these results are doubtful; see the notes after them.", "structure": {"cell": {"a": 13.409, "b": 4.483, "c": 7.154, "beta": 120.94}, "sites": [["Ti", "4i", 0.0858, 0, 0.4437], ["Ti", "4i", 0.1765, 0, 0.9108], ["Ti", "4i", 0.3737, 0, 0.8324], ["Ti", "4i", 0.4488, 0, 0.2766], ["Mo", "2a", 0, 0, 0], ["Al", "4i", 0.2703, 0, 0.3614]], "relaxed_in": "r²SCAN", "starting_structure": "a calculated one from the Alexandria database"}, "values": {"sites": {"Ti1": {"Vzz_1e21_V_per_m2": -2.94, "asymmetry": 0.31, "isotope": "49Ti", "quadrupole_coupling_size_MHz": 17.6, "highest_NQR_line_MHz": 3.73}, "Ti2": {"Vzz_1e21_V_per_m2": -2.76, "asymmetry": 0.79, "isotope": "49Ti", "quadrupole_coupling_size_MHz": 16.5, "highest_NQR_line_MHz": 3.29}, "Ti3": {"Vzz_1e21_V_per_m2": 1.48, "asymmetry": 0.04, "isotope": "49Ti", "quadrupole_coupling_size_MHz": 8.84, "highest_NQR_line_MHz": 1.89}, "Ti4": {"Vzz_1e21_V_per_m2": 1.89, "asymmetry": 0.31, "isotope": "49Ti", "quadrupole_coupling_size_MHz": 11.3, "highest_NQR_line_MHz": 2.4}, "Mo": {"Vzz_1e21_V_per_m2": 7.26, "asymmetry": 0.59, "isotope": "95Mo", "quadrupole_coupling_size_MHz": 3.86, "highest_NQR_line_MHz": 1.09}, "Al": {"Vzz_1e21_V_per_m2": -0.59, "asymmetry": 0.1, "Vzz_axis": "at 45° to its shortest bond (to Ti)", "isotope": "27Al", "quadrupole_coupling_size_MHz": 2.08, "highest_NQR_line_MHz": 0.623}}}, "ground_state": {"method": "r²SCAN", "program": "dft", "energy_above_hull_meV_per_atom": 51, "magnetic_order": "antiferromagnetic"}, "notes_on_the_results": {"notes": ["By Löwdin's projections, Al's p orbital along the axis of Vzz holds 0.97 electrons, and the two across it 0.92 each on average. These counts move charge from anions to cations, so they compare only between sites with like neighbours, and to about 0.03 electron. In our tests an imbalance of under 0.2 electron followed the gradient poorly.", "At Ti1, Ti2, Ti3, Ti4 and Mo, a coarser mesh of k-points may change the gradient by up to a quarter, or by 0.04 × 10²¹ V/m² where it is small."]}, "run_times": {"this_property": ["r²SCAN single point with electric field gradients, 2 runs (22 atoms, spin-polarised): 84 s (240 k-points) and 1.9 min (480 k-points) on 16 vCPUs (AMD EPYC).", "r²SCAN single point (22 atoms, 270 k-points, spin-polarised): 2.0 min on 16 vCPUs (AMD EPYC).", "Together these used 85 vCPU-minutes."]}}